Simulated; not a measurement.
{"formula": "Pu(IO3)4", "space_group": "P4_2/n", "property": "orbital make-up of the electronic states", "method": {"name": "r²SCAN+rVV10, with Löwdin's projections of the states", "program": "our DFT code", "known_error": "In our tests on 61 crystals, our DFT code and VASP agreed within 0.05 eV on a centre and 1 point on a share nine times in ten, but another choice of orbitals often changes a share by 10 to 60% of itself, and typically moves a centre by 0.1 eV, or by 0.3 for an early metal's d and 0.7 for a metal's p."}, "notes": ["Our DFT code projects the states on free atoms' orbitals, made orthogonal by Löwdin's method, and our own script averages over energy, so counts and shares are approximate.", "A shell's centre is the mean energy of the middle 80% of its filled states, over all its element's atoms, and its marks are the means around their 10% and 90% points. Its count includes its share of the bonds, so a formally empty shell has one too.", "What a shell has below the lowest energy that is counted, as in the 2s bands of N, O and F, is left out, so its count can be short.", "Energies are from the valence-band top, and states are counted down to −12 eV. A shell may have gaps between its marks, so its centre is a mean and needn't be a level. Weight in a distant band can pull a mark far out, and the centre too.", "In reality the 5f states of Pu are much changed by spin–orbit coupling and by correlation, which are left out, so their figures are only a rough guide.", "The shares of the highest filled and the lowest empty state are means over any states that are degenerate with them. Those within 0.3 eV can differ, since a flatter band nearby can outweigh that state.", "The rest of the states lies in shells that aren't named, such as most elements' outer s, or in no orbital, as between the atoms. Most metals' empty p shells aren't projected on, so their neighbours' counts and shares take in part of that weight.", "The d shell of Pu is wide enough to take in part of the neighbours' states, so its weight in the filled states can be too high.", "These states are calculated without spin–orbit coupling, which would split I 5p.", "The remaining notes are on the crystal's structure and ground state.", "A partly filled 5f shell has several states in r²SCAN, and a calculation can end in one that is up to 0.1 eV per atom above the lowest, with another gap and another ranking of the magnetic orders.", "r²SCAN puts the filled 5f levels of plutonium too high and the empty ones too low, so the real gap may be much wider than r²SCAN's, as it was by 1.5 to 2 eV in our tests of three dioxides.", "r²SCAN+rVV10 can choose the wrong magnetic order, or give one to a crystal that really has none."], "caution": "The crystal's structure or ground state is in some doubt; see the notes after the results.", "structure": {"origin_choice": 2, "cell": {"a": 9.728, "c": 5.311}, "sites": [["Pu", "2a", 0.25, 0.25, 0.25], ["I", "8g", 0.0285, 0.7494, 0.2206], ["O", "8g", 0.0581, 0.3353, 0.0415], ["O", "8g", 0.0918, 0.3266, 0.5503], ["O", "8g", 0.1256, 0.8355, 0.7536]], "relaxed_in": "r²SCAN+rVV10", "starting_structure": "a measured one from the Crystallography Open Database"}, "values": {"filled_shells": {"Pu 6d": {"electrons_per_atom": 1.3, "centre_eV": -4.45, "lower_mark_eV": -7.2, "upper_mark_eV": -2.0}, "Pu 5f": {"electrons_per_atom": 4.7, "centre_eV": -0.97, "lower_mark_eV": -3.1, "upper_mark_eV": -0.2}, "I 5p": {"electrons_per_atom": 2.2, "centre_eV": -5.55, "lower_mark_eV": -7.5, "upper_mark_eV": -2.6}, "O 2p": {"electrons_per_atom": 4.8, "centre_eV": -2.82, "lower_mark_eV": -6.1, "upper_mark_eV": -1.1}}, "shares_within_0.3_eV_of_the_valence_band_top_percent": {"Pu 5f": 70, "O 2p": 26, "I 5p": 1, "the rest": 3}, "shares_within_0.3_eV_of_the_conduction_band_bottom_percent": {"Pu 5f": 88, "O 2p": 9, "I 5p": 1, "the rest": 2}, "shares_of_the_highest_filled_state_percent": {"Pu 5f": 58, "O 2p": 39, "the rest": 3}, "shares_of_the_lowest_empty_state_percent": {"Pu 5f": 88, "O 2p": 7, "I 5p": 2, "the rest": 2}, "other_spins_edge_below_the_valence_band_top_eV": 0.79, "other_spins_edge_above_the_conduction_band_bottom_eV": 1.07, "top_and_bottom_have_opposite_spins": false}, "ground_state": {"method": "r²SCAN+rVV10", "program": "our DFT code", "energy_above_hull_meV_per_atom": 0, "magnetic_order": "ferromagnetic", "kind_of_order_is_decided_in_this_method": false}, "notes_on_the_results": {"notes": ["The remaining notes are on the crystal's structure and ground state.", "The ground state's moments on plutonium are the spins alone, without the orbital moments that spin–orbit coupling brings. The real moments on plutonium, and their order, may be quite different, or they may vanish.", "The magnetic order is undecided, since the lowest states are too close to rank with confidence."]}, "run_times": {"this_property": ["Our DFT code, r²SCAN+rVV10 single point with density of states (34 atoms, 45 k-points, 396-point k-mesh for the density of states, spin-polarised): 2.0 min on 16 vCPUs (AMD EPYC)."]}}